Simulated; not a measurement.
{"material": "amorphous Ta₇₃Y₂₇ oxide", "family": "amorphous high-κ oxides", "design": {"base": "Ta", "second": "Y", "second_percent": 27, "third": null, "third_percent": 0, "fourth": null, "fourth_percent": 0, "nitrogen": 0}, "nominal_atomic_percent": {"O": 69.04, "Ta": 22.6, "Y": 8.36}, "method": "The learned potential PET-MAD-S 1.6 cooled 6 melts of about 98 atoms (starting temperature 4300 to 4400 K) at 95 to 98 K/ps, with its pressure corrected to DFT's, to 45% of their starting temperature, and then to 300 K in a few ps. r²SCAN+rVV10 then relaxed each glass's atoms and volume at 0 K. Springs kept the hot anions from pairing. So fast a quench leaves more disorder than a real glass has, and the composition may really crystallise or unmix. VASP then calculated the cells in r²SCAN+rVV10 at one k-point, without spin. A cell counts as relaxed if no force is over 0.15 eV/Å. A learned potential proposes how the ions follow a strain or a field, and directions in which it slides are pinned. That can leave one cell's modulus a fifth too high. The moduli are Voigt's averages, an upper bound. Neighbours are counted within 1.32 times the cation's usual distance to its three nearest anions, and their means are over the cations. The mean bond length averages each kind of bond's median. The formation energy is from the elements' crystals and molecules, whose runs had their own cutoff and k-meshes, with no correction. The electrons' responses are plain r²SCAN's. The spectrum is of independent electrons on a finer mesh, with the empty bands raised by HSE06's shift. Tauc's line is fitted where α is 30,000 to 200,000 per cm, and no gap is given where it ends well below the cells' lowest transitions. The index is at 633 nm, from ε∞ in a finite field, with that spectrum's dispersion.", "check_against_measurements": {"summary": "Against measurements on dense films and bulk glasses of oxides and oxynitrides, this method's mean error, and its root-mean-square error in a change, were: density 1% low and 5% (45 cases); Young's modulus 18% low and 21% (29 cases); index 1% high and 3% (34 cases); dielectric constant κ 3% low and 37% (76 cases); Tauc gap 13% low and 23% (31 cases, and 1 with no value). Over amorphous materials of all sorts, they were 1% high and 2% for 50 bond lengths, and 1% high and 13% for 53 coordination numbers. No formation energy or thermal conductivity was compared.", "properties": {"density": {"bar": "met", "least_change_taken_as_resolved": "12%"}, "Young's modulus": {"bar": "missed, with an error in a change of 21% (23% among films), against a bar of 11% and 64% for predicting no change", "least_change_taken_as_resolved": "26%"}, "refractive index": {"bar": "missed, with an error in a change of 4.1% among films, against a bar of 3.5% and 19% for predicting no change", "least_change_taken_as_resolved": "7%"}, "dielectric constant κ": {"bar": "missed, with an error in a change of 37% (45% among films), against a bar of 15% and 90% for predicting no change", "least_change_taken_as_resolved": "57%"}, "Tauc gap": {"bar": "missed, with an error in a change of 23%, against a bar of 9% and 39% for predicting no change", "least_change_taken_as_resolved": "26%"}, "mean bond length": {"bar": "missed, with an error in a change of 2.7% among films, against a bar of 2% and 22% for predicting no change", "least_change_taken_as_resolved": "4%"}, "mean coordination number": {"bar": "missed, with an error in a change of 13% (15% among films), against a bar of 10% and 69% for predicting no change", "least_change_taken_as_resolved": "17%"}}}, "density_g_per_cm3": {"mean": 7.192, "standard_error": 0.095, "cells": 6}, "youngs_modulus_gpa": {"mean": 92.937, "standard_error": 4.473, "cells": 5}, "refractive_index": {"mean": 2.066, "standard_error": 0.016, "cells": 4}, "static_dielectric_constant": {"mean": 17.773, "standard_error": 0.554, "cells": 4}, "tauc_gap_ev": {"mean": 4.858, "standard_error": 0.028, "cells": 4}, "mean_coordination": {"mean": 6.016, "standard_error": 0.064, "cells": 6}, "mean_bond_length_angstrom": {"mean": 2.078, "standard_error": 0.004, "cells": 6}, "formation_energy_ev_per_atom": {"mean": -3.25, "standard_error": 0.004, "cells": 6}, "reuss_lower_bound_on_youngs_modulus_gpa": 81.629, "neighbours": {"O": {"Ta": {"number": 1.867, "median_distance_angstrom": 1.97}, "Y": {"number": 0.83, "median_distance_angstrom": 2.321}}, "Ta": {"O": {"number": 5.699, "median_distance_angstrom": 1.97}}, "Y": {"O": {"number": 6.878, "median_distance_angstrom": 2.321}}}, "spectrum": {"note": "Near and below the gap it includes the defect states that so fast a quench leaves.", "photon_energy_ev": [3.9, 4.4, 4.9, 5.4, 5.9, 6.4, 6.9, 7.4, 7.9], "epsilon_2": [0.0, 0.0, 0.06, 0.713, 2.314, 3.876, 4.97, 5.251, 5.017]}, "notes_on_the_results": {"remarks": ["Cell 5 gave no elastic constants. They came out unstable, which this method's noise can cause.", "HSE06's highest filled and lowest empty levels at Γ, which may be a defect's, lie 4.72, 4.95, 4.78, 4.86 eV apart in the cells. It puts the six levels on each side of the gap 1.07 eV further apart, on average, than r²SCAN does.", "Tauc's line is fitted to the cells' mean r²SCAN spectrum of independent electrons, raised by that much, where α is 30,000 to 200,000 cm⁻¹. α first reaches 10,000 cm⁻¹ at 5.00 eV and 100,000 cm⁻¹ at 5.50 eV.", "The cells' own indices are 2.110, 2.070, 2.044, 2.040, and those cells' mean density is 7.213 g/cm³."]}, "run_times": ["melt and quench on the learned potential PET-MAD-S 1.6 (with VASP's single points, to correct its pressure), 6 runs (97 to 103 atoms): 7,877 to 10,330 s each on 4 vCPUs (AMD EPYC).", "r²SCAN+rVV10 relaxation in VASP, 6 runs (97 to 103 atoms): 446 to 1,609 s each on 16 vCPUs (AMD EPYC, Intel Xeon).", "r²SCAN response to a field in VASP, 4 runs (97 to 103 atoms): 1,902 to 3,123 s each on 16 vCPUs (AMD EPYC).", "r²SCAN+rVV10 force constants in VASP, 4 runs (97 to 103 atoms): 515 to 903 s each on 16 vCPUs (AMD EPYC).", "r²SCAN+rVV10 elastic constants in VASP, 5 runs (97 to 103 atoms): 842 to 2,065 s each on 16 vCPUs (AMD EPYC, Intel Xeon).", "HSE06 levels in VASP, 4 runs (97 to 103 atoms): 240 to 441 s each on 16 vCPUs (AMD EPYC, Intel Xeon).", "r²SCAN optical spectrum in VASP, 4 runs (97 to 103 atoms): 572 to 1,312 s each on 16 vCPUs (AMD EPYC, Intel Xeon).", "r²SCAN+rVV10 elastic constants in VASP, with no result: 1,283 s on 16 vCPUs (AMD EPYC)."]}